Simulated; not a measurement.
{"formula": "La4Rh7Bi6", "space_group": "Im-3m", "property": "phonon-limited electrical resistivity", "method": {"name": "Harmonic phonons and their coupling to the electrons by linear response in r²SCAN, without spin–orbit coupling, and then the Boltzmann equation, whose result our own script scales to the converged plasma energy", "program": "dft", "known_error": "In our tests it gave 0.35 to 1.6 times the measured resistivities of 37 compounds, and typically 0.85 times."}, "notes": ["The mesh of phonons stands for a supercell 16 Å wide. The electrons' smearing of 0.4 eV, with which the phonons were calculated, can hide a weak charge-density wave. For the sums over the Fermi surface, the phonons and their coupling were interpolated onto a much denser mesh.", "Spin–orbit coupling is left out, which may matter with Bi.", "In our tests on 20 superconductors, λ in r²SCAN was typically 1.5 times the value inferred from experiment."], "caution": "Some of these results are doubtful; see the notes after them.", "values": {"resistivity_300K_microohm_cm": 110, "resistivity_rise_300K_percent_per_K": 0.34, "resistivity_77K_microohm_cm": 23, "resistivity_of_8nm_wire_along_best_of_three_axes_300K_microohm_cm": 130, "current_weighted_mean_free_path_300K_nm": 2.5, "drude_lifetime_300K_fs": 7.4, "electronic_thermal_conductivity_by_wiedemann_franz_300K_W_per_m_K": 6.9, "plasma_energy_eV": 2.5, "root_mean_square_fermi_speed_1e6_m_per_s": 0.31, "states_of_both_spins_at_fermi_level_per_eV_per_atom": 0.57, "electron_phonon_coupling_lambda": 0.53, "transport_electron_phonon_coupling": 0.54, "phonon_energy_below_which_half_of_the_transport_coupling_lies_meV": 8.4, "phonon_energy_below_which_half_of_the_resistivity_at_77K_lies_meV": 8.2}, "structure": {"cell": {"a": 9.157}, "sites": [["La", "8c", 0.25, 0.25, 0.25], ["Rh", "2a", 0, 0, 0], ["Rh", "12d", 0.25, 0, 0.5], ["Bi", "12e", 0.3199, 0, 0]], "relaxed_in": "r²SCAN", "starting_structure": "a calculated one from the Alexandria database"}, "ground_state": {"method": "r²SCAN", "program": "dft", "energy_above_hull_meV_per_atom": 16, "magnetic_order": "none"}, "notes_on_the_results": {"notes": ["In μΩ cm, the resistivity is 1207 times the transport coupling, λ_tr, over the square of the plasma energy in eV, times 0.99 for how fully 300 K excites the phonons, and times 1.03 for the rest: the current favours the states that scatter least, and the bands change within kT of the Fermi level. The rise with temperature and the value at 77 K are by Ziman's formula, which at 77 K lay 10 to 80% above the full Boltzmann equation in our tests.", "The mean free path is so short that a real crystal's resistivity would begin to saturate, below the value given. The wire is a square one along an edge of the cubic cell, whose walls scatter every electron diffusely. Wires in other directions may differ: in our two tests on cubic metals, they gave up to 7% more in NiAl, and about twice as much in ReO₃.", "The mean free path isn't scaled to the converged plasma energy, and its convergence with the mesh for the Fermi surface wasn't checked. With an eighth of the points on the mesh for the Fermi surface, the resistivity comes out 1% lower, and the wire's differs by 1%. The full mesh's density of states is within 3% of the converged one. The phonons' own mesh wasn't refined."]}, "run_times": {"this_property": ["r²SCAN single point, 2 runs (17 atoms): 14 s (3×3×3 k-mesh) and 25 s (7×7×7 k-mesh) on 4 vCPUs (Intel Xeon).", "r²SCAN relaxation (17 atoms, 5×5×5 k-mesh, 2 steps): 5 s on 16 vCPUs (Intel Xeon).", "r²SCAN DFPT electron–phonon coupling with its ground state, Boltzmann resistivity and Eliashberg equations (17 atoms, 4×4×4 k-mesh, 2×2×2 q-mesh, 12×12×12 fine k- and q-mesh): 16 min on 60 vCPUs (Intel Xeon).", "Together these used 16 vCPU-hours."]}}